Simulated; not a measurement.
{"fragment": "Ni(CH2CHCH)Cp", "formula": "NiC8H9", "abbreviations": {"Cp": "cyclopentadienyl, C5H5"}, "face": "NiSi(010)", "about": "Part of a network of reactions for the thermal atomic layer deposition of NiSi on itself. The slab was cut from the crystal at rev-vdW-DF2's lattice (a = 5.156, b = 3.364, c = 5.600 Å), and is 6.7 Å thick, with its lowest 40% of atoms held and Ni and Si outermost. In rev-vdW-DF2 its surface energy is 16% above that of the lowest face that was tried, (111), at chemical potentials midway between those of the film's equilibria with its two neighbouring solids. In rev-vdW-DF2's tests of this slab with Cl, CO and an adatom, a finer k-mesh than the energies' moved an energy of adsorption by up to 0.01 eV (0.9%), a wider cell (where the site was the same) by 0.05 eV (3.9%), and more held layers by 0.03 eV (2.3%), where the percentages are of those energies' mean size. Large adsorbates in the wide cell also shift the top atoms sideways, by up to 0.5 Å, which those tests don't cover. ", "method": "Plane-wave PAW DFT. rev-vdW-DF2 made the structures and vibrations, from starts that learned potentials proposed, and r²SCAN+rVV10, optB88-vdW and RPBE are single points on those structures. optB88-vdW is close kin to rev-vdW-DF2, so their agreement shows little, and RPBE has no dispersion, so it binds large fragments too weakly. A star marks what is adsorbed. Each fragment is alone in its cell on a clean face, where a film that grows is crowded and rough. Energies are electronic, with no zero-point energy unless they say so. The slab is Ni40Si40, with its lowest 32 atoms held, in a cell of 1.16 nm² by 25 Å, with a dipole correction. Its k-mesh is 2×2 shifted for structures and 3×3 shifted for energies, which are extrapolated from a Gaussian smearing of 0.2 eV. Each energy had a search for lower electronic states. rev-vdW-DF2's also tested for a magnet, and the other methods have spin only where it found one. Free molecules and solids were relaxed in rev-vdW-DF2 too, in cells and meshes of their own, and each method has one cutoff for them and the slab. Atoms count as bonded within 1.22 times the sum of their covalent radii plus 0.1 Å, and hollows of different stacking aren't told apart. Wavenumbers are with the slab held still, so by the reduced mass the stretch of a bond to one of its atoms is too low, by up to about half where that atom is much the lighter.", "search": "The learned potential PET-MAD relaxed 112 starts, which were made by docking it at random sites. It then tried 96 changes to the lowest. Another learned potential relaxed 144 more starts. DFT relaxed 2 of the proposed structures.", "known_errors": ["Against 9 binding energies of H, O and small molecules on Ru, Rh and Ir, derived from measurements, the mean absolute error was 0.33 eV (29% of the mean size) in rev-vdW-DF2, 0.49 (43%) in r²SCAN+rVV10, 0.33 (29%) in optB88-vdW and 0.29 (25%) in RPBE. In rev-vdW-DF2, all of them were too strong. RPBE's error is mostly that of NH₃ and two alkanes, which it binds too weakly or not at all. In rev-vdW-DF2, 7 differences between them of over 0.2 eV (0.61 on average) were 25% off, and 100% had the right sign. So rev-vdW-DF2 missed our pass mark (0.2 eV and 25%, with differences under 50% off and 85% right in sign). Trends between faces are barely tested. No measured case had a halogen, a precursor or a large ligand, or was on Mo or a compound.", "In all 26 whole reactions that were checked against tabulated enthalpies (of metal halides, carbonyls and RuO₄), all four methods put the way from the gaseous precursor to the film too far uphill, by a mean 1.6 to 1.9 eV a molecule (47% to 57% of the mean size). Their spread doesn't show this error, and how it's shared among the steps is unknown.", "A random 75 early fragments were searched again, about three times as hard and from another seed. In rev-vdW-DF2 that found a state over 0.1 eV lower (3% of a mean formation energy) in 6 of them, by at most 0.8 eV. The larger ones among them had had about 50 to 65 starts on PET-MAD, where later ones have 112."], "first_starts_that_became_something_else_on_PET-MAD": {"Ni(Cp)* + CH2CHCH*": 3, "NiH(cyclo[CCHCHCHCH])(CH2CHCH)*": 1, "Ni(CH2CHCH)* + [CH]1[CH][CH]2[CH][CH]12*": 1, "Ni(cyclo[CH(CH2CHCH)CHCHCHCH])*": 1, "others": 1}, "formation_energy_eV": {"reaction": "Ni(solid) + 8 CH4(g) → Ni(CH2CHCH)(Cp)* + 11.5 H2(g)", "rev-vdW-DF2": 6.98, "r²SCAN+rVV10": 7.61, "optB88-vdW": 7.11, "RPBE": 9.77, "range": "2.79 eV, 35% of their mean size (0.63 eV without RPBE)", "signs": "agree"}, "in_rev-vdW-DF2": {"bonded": "Ni to 3 Ni and 3 Si; C to 1 Ni (×3); C to 1 Si (×3)", "bonds_to_the_slab_Å": {"Ni1–Si(s)": [2.17, 2.33, 2.5], "Ni1–Ni(s)": [2.42, 2.65, 2.72], "C2–Ni(s)": [2.21], "C4–Ni(s)": [2.14], "C8–Si(s)": [1.93], "C10–Si(s)": [1.97], "C12–Ni(s)": [2.09], "C16–Si(s)": [1.91]}, "own_bonds_Å": {"C2–C4": 1.4, "Ni1–C6": 2.06, "C4–C6": 1.5, "C6–C8": 1.53, "C2–C10": 1.52, "C8–C10": 1.54, "Ni1–C12": 1.91, "C12–C14": 1.37, "C14–C16": 1.49}, "bader_charge_e": -2.25, "bader_charges_e": {"Ni1": -0.04, "C2": -0.12, "C4": -0.13, "C6": -0.12, "C8": -0.57, "C10": -0.55, "C12": -0.29, "C14": -0.06, "C16": -0.63}, "work_function_eV": {"clean": 5.01, "with_it": 4.11}, "d_band_centre_of_the_bonded_atoms_when_clean_eV": -2.02, "largest_move_of_a_slab_atom_Å": 0.4, "poses_and_their_eV_above_it_on_the_structures_mesh": [["Ni to 3 Ni and 3 Si; C to 1 Ni (×3); C to 1 Si (×3)", 0.0], ["Ni to 2 Ni and 1 Si; C to 1 Si (×3)", 0.31]], "structure_Å": "Ni1 0.00 0.00 0.67; C2 -2.86 2.59 1.88; H3 -3.80 3.01 2.26; C4 -2.50 1.25 2.09; H5 -3.14 0.54 2.61; C6 -1.00 1.10 2.10; H7 -0.66 0.66 3.05; C8 -0.46 2.49 1.77; H9 0.34 2.80 2.46; C10 -1.64 3.48 1.71; H11 -1.61 4.22 2.53; C12 1.04 -0.94 1.97; H13 1.73 -0.32 2.56; C14 0.81 -2.21 2.42; H15 1.45 -2.61 3.22; C16 -0.25 -3.11 1.88; H17 -0.24 -4.11 2.34; H18 -1.27 -2.68 1.98; Si(s) 1.15 0.08 -1.55; Ni(s) -0.47 -1.52 -1.53; Ni(s) -1.07 1.07 -1.51; Si(s) 0.34 2.21 0.04; Si(s) -2.02 -0.44 0.02; Ni(s) 1.88 -1.43 0.12; Ni(s) -3.48 1.32 0.19; Si(s) -1.89 4.49 0.04; Si(s) 0.26 -3.17 0.04"}, "notes_on_the_results": {"doubts": ["It has a ring that lies on the slab, and holds its Ni by only one carbon, so it's well on the way to splitting."]}, "run_times": ["a search for a fragment's poses with the learned potential PET-MAD (98 atoms): 1,276 s on 16 vCPUs (Intel Xeon).", "relaxations with a learned potential, and not DFT (98 atoms): 67 s on one shared H100.", "rev-vdW-DF2 relaxation of a slab, 3 runs (80 to 98 atoms): 40 to 316 s each on 16 vCPUs (AMD EPYC, Intel Xeon).", "rev-vdW-DF2 single point on a slab, with a search for lower electronic states, 3 runs (80 to 98 atoms): 38 to 545 s each on 16 vCPUs (Intel Xeon).", "r²SCAN+rVV10 single point on a slab, with a search for lower electronic states, 2 runs (80 to 98 atoms): 175 to 477 s each on 16 vCPUs (AMD EPYC, Intel Xeon).", "optB88-vdW single point on a slab, with a search for lower electronic states, 2 runs (80 to 98 atoms): 35 to 113 s each on 16 vCPUs (AMD EPYC, Intel Xeon).", "RPBE single point on a slab, with a search for lower electronic states, 2 runs (80 to 98 atoms): 28 to 84 s each on 16 vCPUs (AMD EPYC, Intel Xeon).", "rev-vdW-DF2 force constants of an adsorbate by finite differences in the DFT code, 3 runs (98 atoms): 556 to 742 s each on 16 vCPUs (AMD EPYC, Intel Xeon)."]}